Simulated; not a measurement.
{"formula": "Hg2NpO4", "space_group": "P-1", "property": "band gap", "method": {"name": "HSE06, without phonons or spin–orbit coupling", "program": "dft", "known_error": "We have no test on such magnets, and in our tests on four magnetic dioxides of actinides HSE06 missed the measured gap by 0.3 eV on average."}, "notes": ["Whether the gap is direct is judged in the zone of the magnetic cell, which is twice as large as the crystal's primitive cell and folds its bands.", "Spin–orbit coupling, which is left out, splits a partly filled f shell, and may change this gap markedly.", "The remaining notes are on the crystal's structure and ground state.", "A partly filled 5f shell has several states in r²SCAN, and a calculation can end in one that is up to 0.1 eV per atom above the lowest, with another gap and another ranking of the magnetic orders.", "The ground state's moments on neptunium are the spins alone, without the orbital moments that spin–orbit coupling brings. The real moments on neptunium, and their order, may be quite different, or they may vanish.", "r²SCAN puts the filled 5f levels of neptunium too high and the empty ones too low, so the real gap may be much wider than r²SCAN's, as it was by 1.5 to 2 eV in our tests of three dioxides.", "r²SCAN+rVV10 can choose the wrong magnetic order, or give one to a crystal that really has none."], "values": {"band_gap_eV": 2.08, "gap_type": "direct", "least_direct_gap_eV": 2.08, "band_gap_with_spin_orbit_eV": null}, "structure": {"cell": {"a": 3.419, "b": 5.402, "c": 6.819, "alpha": 97.54, "beta": 104.53, "gamma": 104.48}, "sites": [["Hg", "2i", 0.3069, 0.3414, 0.5924], ["Np", "1a", 0, 0, 0], ["O", "2i", 0.107, 0.9065, 0.2782], ["O", "2i", 0.413, 0.7605, 0.9157]], "relaxed_in": "r²SCAN+rVV10", "starting_structure": "a calculated one from the Alexandria database"}, "ground_state": {"method": "r²SCAN+rVV10", "program": "dft", "energy_above_hull_meV_per_atom": 14, "band_gap_eV": 1.34, "band_gap_with_spin_orbit_eV": 1.08, "magnetic_order": "antiferromagnetic"}, "notes_on_the_results": {"notes": ["HSE06 with spin–orbit coupling isn't set up here for magnets. The change that the coupling makes in r²SCAN+rVV10 would leave a gap of 1.82 eV, but what it does to this partly filled shell there needn't hold in HSE06."]}, "run_times": {"this_property": ["HSE06 single point with band energies, 2 runs (14 atoms, 36 k-points, bands at 8 k-points, spin-polarised): 5.6 to 5.8 min each on 16 vCPUs (AMD EPYC).", "PBEsol+U single point, 2 runs (14 atoms, 18 k-points, spin-polarised): 9 to 14 s each on 4 vCPUs (AMD EPYC).", "PBEsol+U search for the lowest filling of the orbitals (14 atoms, 18 k-points, spin-polarised, light settings): 5 s on 4 vCPUs (AMD EPYC 9R45).", "Together these used 3.1 vCPU-hours."]}}